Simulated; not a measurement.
{"material": "amorphous Ge₂₁As₁₈Se₆₁", "family": "infrared chalcogenide glasses", "design": {"base": "Se", "second": "As", "second_percent": 18, "third": "Ge", "third_percent": 21, "fourth": null, "fourth_percent": 0}, "nominal_atomic_percent": {"As": 18.0, "Ge": 21.0, "Se": 61.0}, "method": "One cell of this glass, which learned potentials quenched from the melt and DFT then relaxed. One cell's values scatter about the glass's. The melts were cooled under a load, which was chosen to bring six trial glasses near their measured densities. So fast a quench leaves more disorder than a real glass has, and the composition may really crystallise or unmix. VASP then calculated the cells in r²SCAN+rVV10 at one k-point, without spin. A cell counts as relaxed if no force is over 0.15 eV/Å. A learned potential proposes how the ions follow a strain or a field, and directions in which it slides are pinned. That can leave one cell's modulus a fifth too high. The moduli are Voigt's averages, an upper bound. Neighbours are counted within 0.4 Å of the sum of their covalent radii but not across four-membered rings, and their means are over the atoms. The mean bond length averages each kind of bond's median. The formation energy is from the elements' crystals and molecules, whose runs had their own cutoff and k-meshes, with no correction. The electrons' responses are plain r²SCAN's. The spectrum is of independent electrons on a finer mesh, with the empty bands raised by HSE06's shift. Tauc's line is fitted where α is 100,000 to 400,000 per cm. The index is at 1550 nm, from that spectrum alone. The index leaves out the defects' absorption, below the Tauc gap or under 0.25 eV in r²SCAN. A nearly gapless cell's index can be a fifth from the others'.", "check_against_measurements": {"summary": "Against measurements on chalcogenide films and glasses, this method's mean error, and its root-mean-square error in a change, were: density 3% low and 4% (32 cases, and 1 with no value); Young's modulus 14% low and 20% (32 cases); index 7% high and 11% (18 cases); dielectric constant κ 4% high and 24% (8 cases, and 2 with no value); Tauc gap 22% low and 29% (27 cases). Over amorphous materials of all sorts, they were 1% high and 2% for 50 bond lengths, and 1% high and 13% for 53 coordination numbers. Between like materials the Tauc gap did no better than predicting no change. There were too few cases to judge dielectric constant κ. No formation energy or thermal conductivity was compared.", "properties": {"density": {"bar": "met", "least_change_taken_as_resolved": "10%"}, "Young's modulus": {"bar": "missed, with an error in a change of 20%, against a bar of 13% and 44% for predicting no change", "least_change_taken_as_resolved": "22%"}, "refractive index": {"bar": "missed, with an error in a change of 11%, against a bar of 3.5% and 22% for predicting no change", "least_change_taken_as_resolved": "13%"}, "mean bond length": {"bar": "missed, with an error in a change of 2.7% among films, against a bar of 2% and 22% for predicting no change", "least_change_taken_as_resolved": "4%"}, "mean coordination number": {"bar": "missed, with an error in a change of 13% (15% among films), against a bar of 10% and 69% for predicting no change", "least_change_taken_as_resolved": "17%"}}, "failed": {"Tauc gap, between like materials": "an error in a change of 29%, against a bar of 9% and 24% for predicting no change"}}, "atoms_in_the_cell": {"As": 18, "Ge": 21, "Se": 61}, "density_g_per_cm3": 4.126, "youngs_modulus_gpa": 13.844, "mean_coordination": 2.6, "mean_bond_length_angstrom": 2.402, "formation_energy_ev_per_atom": -0.141, "static_dielectric_constant": 8.534, "refractive_index": 2.572, "tauc_gap_ev": 1.766, "bulk_modulus_gpa": 11.951, "shear_modulus_gpa": 5.296, "electronic_dielectric_constant": 6.356, "hse06_gap_between_levels_at_gamma_ev": 1.401, "failures": [], "structure_from_the_learned_potential": {"cubic_cell_side_angstrom": 14.472, "positions_angstrom": {"As": [[4.363, 4.148, 10.278], [3.443, 6.715, 0.245], [0.877, 11.302, 7.512], [13.742, 12.803, 8.697], [0.717, 6.213, 4.553], [0.212, 11.358, 0.302], [14.216, 9.342, 13.403], [10.685, 8.613, 3.267], [13.053, 12.824, 13.662], [13.914, 8.83, 2.456], [7.29, 8.031, 14.339], [4.414, 6.621, 10.475], [13.023, 5.534, 13.324], [2.29, 1.666, 2.303], [5.832, 5.95, 0.172], [10.29, 2.362, 5.236], [3.967, 11.574, 0.028], [12.286, 14.074, 5.864]], "Ge": [[2.311, 3.379, 5.38], [6.12, 13.846, 10.738], [7.123, 2.289, 12.666], [0.477, 1.254, 7.766], [11.984, 2.257, 13.936], [4.863, 10.678, 3.304], [6.543, 13.029, 7.262], [9.122, 2.426, 1.782], [11.205, 11.086, 13.533], [0.589, 4.026, 13.604], [3.686, 13.445, 1.582], [10.211, 13.789, 0.673], [7.066, 7.652, 3.488], [1.334, 5.906, 10.938], [11.845, 10.46, 6.295], [8.365, 8.781, 11.506], [7.003, 2.493, 9.195], [4.081, 11.236, 9.037], [6.065, 9.555, 6.393], [13.3, 4.02, 6.2], [11.352, 10.445, 9.775]], "Se": [[9.354, 11.607, 0.432], [8.395, 1.614, 7.512], [4.002, 9.682, 5.251], [3.227, 10.025, 1.716], [10.532, 11.638, 7.923], [0.524, 7.775, 0.551], [12.441, 6.998, 2.92], [10.456, 0.597, 13.13], [10.474, 8.623, 5.676], [1.554, 13.808, 2.539], [8.947, 6.97, 12.878], [12.267, 12.001, 4.546], [13.339, 11.362, 10.655], [4.462, 12.226, 11.161], [14.337, 1.837, 14.25], [2.358, 2.682, 7.666], [12.442, 13.601, 1.398], [1.97, 11.838, 13.208], [7.001, 7.439, 5.867], [11.368, 3.172, 1.567], [11.002, 8.083, 9.483], [9.727, 10.969, 11.529], [8.61, 0.152, 2.124], [1.947, 10.318, 9.42], [13.741, 9.495, 7.383], [3.8, 2.012, 4.17], [2.386, 4.546, 0.691], [9.15, 6.815, 2.733], [5.084, 1.144, 9.582], [5.578, 9.373, 8.704], [11.895, 8.909, 14.004], [6.14, 4.616, 8.664], [11.799, 3.81, 12.167], [6.803, 14.395, 12.957], [6.289, 9.315, 12.496], [7.834, 3.502, 0.126], [8.631, 2.68, 10.897], [0.244, 14.218, 5.929], [4.055, 1.141, 0.729], [11.933, 1.061, 3.967], [8.419, 3.222, 3.886], [12.94, 2.526, 8.016], [7.021, 9.875, 2.691], [5.294, 12.998, 3.309], [7.748, 12.877, 9.324], [14.167, 6.135, 6.778], [0.148, 3.08, 4.43], [7.506, 11.364, 5.873], [5.167, 3.631, 12.503], [5.468, 6.138, 2.583], [8.675, 8.39, 9.182], [1.475, 3.629, 11.418], [0.811, 14.367, 9.69], [2.879, 7.263, 12.343], [1.093, 8.567, 4.186], [4.169, 12.846, 7.329], [2.975, 5.66, 5.201], [11.208, 4.564, 5.275], [13.61, 6.677, 11.281], [2.479, 6.573, 8.991], [6.861, 0.618, 6.074]]}}, "structure_relaxed_by_dft": {"cubic_cell_side_angstrom": 14.574, "positions_angstrom": {"As": [[4.521, 4.364, 10.191], [3.423, 6.589, 0.591], [0.899, 11.528, 7.579], [13.722, 12.841, 8.812], [0.788, 6.086, 4.45], [0.198, 11.31, 0.279], [14.302, 9.359, 13.389], [10.867, 8.584, 3.356], [13.166, 12.851, 13.716], [14.173, 8.774, 2.414], [6.523, 8.94, 0.175], [4.262, 6.866, 10.16], [13.244, 5.465, 13.309], [2.338, 1.423, 2.385], [5.907, 6.49, 0.307], [10.254, 2.406, 5.12], [4.082, 11.508, 14.553], [12.14, 14.194, 5.847]], "Ge": [[2.235, 3.195, 5.426], [6.095, 14.141, 10.764], [7.127, 2.51, 12.668], [0.284, 1.229, 7.815], [12.082, 2.239, 13.911], [5.166, 10.482, 3.339], [6.577, 13.235, 7.288], [9.146, 2.526, 1.615], [11.281, 11.162, 13.647], [0.704, 3.951, 13.519], [3.83, 13.316, 1.614], [10.337, 13.926, 0.622], [7.106, 7.216, 4.086], [1.37, 5.907, 10.815], [11.945, 10.557, 6.37], [8.404, 9.011, 12.081], [7.126, 2.618, 9.213], [4.112, 11.524, 9.103], [6.258, 9.712, 6.635], [13.331, 3.985, 6.123], [11.336, 10.575, 9.954]], "Se": [[9.492, 11.72, 0.506], [8.542, 1.662, 7.57], [4.238, 9.637, 5.359], [3.513, 9.867, 1.679], [10.531, 11.617, 8.012], [0.575, 7.799, 0.402], [12.662, 7.0, 2.877], [10.587, 0.546, 13.125], [10.746, 8.626, 5.769], [1.667, 13.651, 2.545], [8.871, 8.276, 14.278], [12.13, 12.122, 4.581], [13.478, 11.309, 10.696], [4.304, 12.674, 11.188], [14.421, 1.85, 14.325], [2.163, 2.659, 7.748], [12.587, 13.712, 1.351], [2.023, 11.701, 13.321], [7.417, 7.713, 6.55], [11.43, 3.158, 1.437], [11.218, 8.199, 9.904], [9.765, 11.266, 11.684], [8.649, 0.246, 1.946], [2.036, 10.414, 9.38], [13.979, 9.65, 7.216], [3.699, 1.67, 4.393], [2.41, 4.329, 0.586], [9.367, 6.739, 3.124], [5.137, 1.372, 9.591], [5.792, 9.859, 8.95], [11.957, 8.947, 14.001], [6.369, 4.771, 8.647], [11.943, 3.787, 12.148], [6.759, 0.141, 12.982], [6.087, 9.043, 12.227], [7.8, 3.686, 0.062], [8.732, 2.742, 10.954], [0.014, 14.265, 5.991], [4.149, 0.966, 0.846], [11.859, 1.02, 3.887], [8.413, 3.268, 3.736], [12.869, 2.546, 7.969], [7.284, 9.469, 2.967], [5.518, 12.837, 3.238], [7.734, 13.127, 9.387], [14.216, 6.106, 6.647], [0.096, 2.964, 4.406], [7.567, 11.582, 5.904], [5.375, 4.101, 12.455], [4.861, 6.179, 2.455], [8.892, 8.026, 9.98], [1.55, 3.598, 11.303], [0.604, 14.499, 9.786], [2.859, 7.265, 12.092], [1.356, 8.382, 4.027], [4.191, 13.063, 7.316], [3.001, 5.444, 5.187], [11.289, 4.557, 5.106], [13.746, 6.642, 11.283], [2.313, 6.438, 8.712], [6.989, 0.729, 6.115]]}}, "run_times": ["melt and quench on a learned NEP in LAMMPS, and an anneal on PET-MAD-S 1.6, 6 runs (100 atoms): 1,064 to 1,714 s each on 4 vCPUs (AMD EPYC).", "r²SCAN+rVV10 relaxation in VASP, 6 runs (100 atoms): 919 to 4,750 s each on 16 vCPUs (AMD EPYC).", "r²SCAN response to a field in VASP, 4 runs (100 atoms): 2,030 to 3,486 s each on 16 vCPUs (AMD EPYC).", "r²SCAN+rVV10 force constants in VASP, 4 runs (100 atoms): 647 to 724 s each on 16 vCPUs (AMD EPYC).", "r²SCAN+rVV10 elastic constants in VASP, 6 runs (100 atoms): 1,116 to 1,646 s each on 16 vCPUs (AMD EPYC).", "HSE06 levels in VASP, 4 runs (100 atoms): 194 to 288 s each on 16 vCPUs (AMD EPYC).", "r²SCAN optical spectrum in VASP, 4 runs (100 atoms): 437 to 539 s each on 16 vCPUs (AMD EPYC)."]}